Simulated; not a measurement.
{"formula": "Rb3Ca2PuO6", "space_group": "C2/m", "property": "relaxed structure and formation energy", "method": {"name": "r²SCAN", "program": "dft", "known_error": "On compounds of Pa to Cm in our tests, with or without rVV10, it missed over 50 measured formation enthalpies by 0.07 to 0.08 eV per atom and 147 volumes by 2.2% on average."}, "notes": ["A learned potential took the relaxation's first steps, and DFT finished it. No distortion of lower symmetry was looked for, except any that an order of spins or orbitals brings, so the crystal may be unstable against one.", "The values with spin–orbit coupling rest on a further run, with no atom moved and the spins started along c. All the others leave it out. With Pa to Cm we haven't tested the coupling's effect on the formation energy against measurement, and it can differ much between functionals and between programs.", "The hull is built from a list of measured and predicted phases of these elements, in the same method. Most of those were relaxed by a learned potential and then loosely by DFT, which in a few left the potential's cell as it was.", "In our tests the cohesive energies of Th to Cm missed by up to 1 eV per atom.", "The density takes Pu's mass number as 244.", "A label such as Rb1 counts that element's sites, in the structure's order.", "The formation energy is relative to bcc Rb, fcc Ca, distorted δ-Pu (not its usual form, antiferromagnetic in r²SCAN, unlike the real metal) and O₂ molecules.", "Our list of phases has no other structure of this formula, so none was compared.", "A partly filled 5f shell has several states in r²SCAN, and a calculation can end in one that is up to 0.1 eV per atom above the lowest, with another gap and another ranking of the magnetic orders.", "The moments on plutonium are the spins alone, without the orbital moment, which opposes the spin and is usually as large or larger. The real moments on plutonium, and their order, may be quite different, or they may vanish.", "Plutonium has no stable isotope, so this crystal is radioactive.", "Its gap is called direct or indirect in the zone of the magnetic cell, which is twice as large as the crystal's primitive cell and folds its bands. r²SCAN puts the filled 5f levels of plutonium too high and the empty ones too low, so the real gap may be much wider than r²SCAN's, as it was by 1.5 to 2 eV in our tests of three dioxides.", "r²SCAN can choose the wrong magnetic order, or give one to a crystal that really has none."], "structure": {"cell": {"a": 6.054, "b": 10.478, "c": 6.771, "beta": 107.26}, "sites": [["Rb", "2a", 0, 0, 0], ["Rb", "4g", 0, 0.3275, 0], ["Ca", "4h", 0, 0.1664, 0.5], ["Pu", "2d", 0, 0.5, 0.5], ["O", "4i", 0.2565, 0, 0.6805], ["O", "8j", 0.2115, 0.3481, 0.6778]], "relaxed_in": "r²SCAN", "before_relaxation": {"source": "a calculated one from the Alexandria database", "space_group": "C2/m", "cell": {"a": 6.113, "b": 10.581, "c": 6.824, "beta": 107.31}, "sites": [["Rb", "2a", 0, 0, 0], ["Rb", "4g", 0, 0.3287, 0], ["Ca", "4h", 0, 0.1664, 0.5], ["Pu", "2d", 0, 0.5, 0.5], ["O", "4i", 0.2577, 0, 0.6797], ["O", "8j", 0.2105, 0.3488, 0.6774]]}}, "values": {"formation_energy_eV_per_atom": -2.607, "energy_above_hull_meV_per_atom": 0, "cohesive_energy_eV_per_atom": 4.83, "band_gap_eV": 1.37, "gap_is_direct": false, "least_direct_gap_eV": 1.38, "density_g_per_cm3": 5.48, "volume_Å3_per_atom": 17.09, "magnetic_order": "antiferromagnetic", "kind_of_order_is_decided_in_this_method": true, "net_moment_μB_per_formula_unit": 0.0, "formation_energy_with_spin_orbit_eV_per_atom": -2.636, "band_gap_with_spin_orbit_eV": 1.33, "dimensions_of_bonding": 3, "is_polar": false, "nearest_neighbours_Å": {"Pu–O": 2.17, "Ca–O": 2.4, "Rb–O": 2.84}, "neighbours": {"Rb1": "6 O (4 at 2.84 and 2 at 3.01 Å)", "Rb2": "6 O (2 at 2.85, 2 at 2.87 and 2 at 2.99 Å)", "Ca": "6 O (2 at 2.40 and 4 at 2.41 Å) [CaO₆ octahedron, angles 76 to 99°]", "Pu": "6 O (4 at 2.17 and 2 at 2.18 Å) [PuO₆ octahedron, angles 86 to 94°]", "O1": "1 Pu at 2.18 Å, 2 Ca at 2.41 Å and 3 Rb (2 at 2.87 and 1 at 3.01 Å)", "O2": "1 Pu at 2.17 Å, 2 Ca at 2.40 and 2.41 Å and 3 Rb (1 at 2.84, 1 at 2.85 and 1 at 2.99 Å)"}, "shortest_distances_of_other_pairs_Å": {"Rb–Rb": 3.43, "Ca–Ca": 3.49, "Ca–Pu": 3.49, "Rb–Ca": 3.78, "Rb–Pu": 3.81}, "lowest_mixture_of_other_formulas": [{"formula": "Rb2CaPuO4", "space_group": "P2/m", "share_of_atoms": 0.444, "formation_energy_eV_per_atom": -2.674, "structure_is_from": "Alexandria"}, {"formula": "Rb5PuO6", "space_group": "C2/m", "share_of_atoms": 0.333, "formation_energy_eV_per_atom": -2.052, "structure_is_from": "Alexandria"}, {"formula": "CaO", "space_group": "Fm-3m", "share_of_atoms": 0.222, "formation_energy_eV_per_atom": -3.219, "structure_is_from": "the Materials Project"}], "energy_above_that_mixture_meV_per_atom": -19}, "notes_on_the_results": {"notes": ["Through its 6 O, Ca shares edges with 3 Ca and 3 Pu. Through its 6 O, Pu shares edges with 6 Ca. That count leaves out Rb.", "The relaxed crystal is itself among the listed phases, one from Alexandria."]}, "run_times": {"relaxation_and_ground_state": ["The learned potential PET-OMat, first guess at the structure, which DFT may not use (12 atoms): 8 s on 4 vCPUs (AMD EPYC).", "r²SCAN single point, 10 runs: from 6 s (12 atoms, 30 k-points, light settings) to 92 s (24 atoms, 16 k-points, spin-polarised, light settings) on 4 vCPUs, summing to 6.1 min.", "r²SCAN single point, 10 runs (spin-polarised): from 16 s (12 atoms, 48 k-points) to 12 min (24 atoms, 90 k-points) on 16 vCPUs, summing to 18 min.", "r²SCAN relaxation, 2 runs (spin-polarised): 86 s (12 atoms, 100 k-points, 5 steps) and 2.8 min (24 atoms, 24 k-points, 4 steps) on 16 vCPUs (Intel Xeon).", "r²SCAN single point with band energies, 4 runs (24 atoms, spin-polarised): from 2.1 min (18 k-points, bands at 11 k-points) to 14 min (90 k-points, bands at 30 k-points) on 16 vCPUs, summing to 31 min.", "r²SCAN+SOC single point with band energies (24 atoms, 18 k-points, bands at 11 k-points): 9.1 min on 16 vCPUs (AMD EPYC).", "Together these used 17 vCPU-hours."]}}